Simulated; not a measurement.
{"formula": "PaGeO4F", "space_group": "C2/m", "property": "relaxed structure and formation energy", "method": {"name": "r²SCAN", "program": "dft", "known_error": "On compounds of Pa to Cm in our tests, with or without rVV10, it missed over 50 measured formation enthalpies by 0.07 to 0.08 eV per atom and 147 volumes by 2.2% on average. Its competing phases and elements may have used any of our builds. Put on one zero, their energies agreed within 0.13 meV per atom in nine of ten, but about one magnetic run in fifty ended in another state."}, "notes": ["A learned potential took the relaxation's first steps, and DFT finished it. No distortion of lower symmetry was looked for, except any that an order of spins or orbitals brings, so the crystal may be unstable against one.", "The values with spin–orbit coupling rest on a further run, with no atom moved. All the others leave it out. With Pa to Cm we haven't tested the coupling's effect on the formation energy against measurement, and it can differ much between functionals and between programs.", "The hull is built from a list of measured and predicted phases of these elements, in the same method. Most of those were relaxed by a learned potential and then loosely by DFT, which in a few left the potential's cell as it was.", "In our tests the cohesive energies of Th to Cm missed by up to 1 eV per atom.", "A label such as O1 counts that element's sites, in the structure's order.", "Our list of phases has no other structure of this formula, so none was compared.", "Few compounds of Pa have been made, so a missing competing phase is likelier than usual.", "Protactinium has no stable isotope, so this crystal is radioactive.", "Where empty 5f levels set the gap, that in r²SCAN can be far narrower than a hybrid functional's, and we haven't tested it against measurement.", "With spin–orbit coupling a gap in r²SCAN is usually too narrow, so it needn't be nearer the real one than the gap without."], "structure": {"cell": {"a": 9.343, "b": 6.971, "c": 6.815, "beta": 108.11}, "sites": [["Pa", "4i", 0.2233, 0, 0.134], ["Ge", "4i", 0.3481, 0, 0.7126], ["O", "4i", 0.2482, 0, 0.4537], ["O", "4i", 0.4588, 0, 0.2409], ["O", "8j", 0.2022, 0.3119, 0.1485], ["F", "4i", 0.0219, 0, 0.8345]], "relaxed_in": "r²SCAN", "before_relaxation": {"source": "a calculated one from the Alexandria database", "space_group": "C2/m", "cell": {"a": 9.422, "b": 7.026, "c": 6.897, "beta": 108.34}, "sites": [["Pa", "4i", 0.2231, 0, 0.1352], ["Ge", "4i", 0.348, 0, 0.7135], ["O", "4i", 0.2515, 0, 0.453], ["O", "4i", 0.4578, 0, 0.2359], ["O", "8j", 0.2039, 0.3105, 0.1504], ["F", "4i", 0.021, 0, 0.8348]]}}, "values": {"formation_energy_eV_per_atom": -2.992, "energy_above_hull_meV_per_atom": 31, "cohesive_energy_eV_per_atom": 6.21, "band_gap_eV": 3.41, "gap_is_direct": true, "least_direct_gap_eV": 3.41, "density_g_per_cm3": 6.09, "volume_Å3_per_atom": 15.06, "magnetic_order": "none", "formation_energy_with_spin_orbit_eV_per_atom": -3.007, "band_gap_with_spin_orbit_eV": 3.27, "least_direct_gap_with_spin_orbit_eV": 3.29, "dimensions_of_bonding": 3, "is_polar": false, "nearest_neighbours_Å": {"Ge–O": 1.72, "Pa–O": 2.09, "Pa–F": 2.31}, "neighbours": {"Pa": "6 O (4 at 2.09 to 2.19 and 2 at 2.60 Å) and 2 F at 2.31 and 2.37 Å", "Ge": "4 O (1 at 1.72, 1 at 1.73 and 2 at 1.76 Å) [GeO₄ tetrahedron, angles 96 to 114°]", "O1": "1 Ge at 1.72 Å and 1 Pa at 2.12 Å", "O2": "1 Ge at 1.73 Å and 1 Pa at 2.09 Å", "O3": "1 Ge at 1.76 Å and 2 Pa at 2.19 and 2.60 Å", "F": "2 Pa at 2.31 and 2.37 Å (118° apart)"}, "shortest_distances_of_other_pairs_Å": {"Pa–Ge": 3.42}, "lowest_mixture_of_other_formulas": [{"formula": "PaO2F", "space_group": "P2_1/m", "share_of_atoms": 0.571, "formation_energy_eV_per_atom": -3.927, "structure_is_from": "our own calculations"}, {"formula": "GeO2", "space_group": "P4_2/mnm", "share_of_atoms": 0.429, "formation_energy_eV_per_atom": -1.818, "structure_is_from": "the Materials Project"}], "energy_above_that_mixture_meV_per_atom": 31}, "notes_on_the_results": {"notes": ["Through its 6 O and 2 F, Pa shares edges with 3 Pa and 1 Ge, and corners with 4 Ge. Through its 4 O, Ge shares an edge with 1 Pa, and corners with 4 Pa.", "The formation energy is relative to tetragonal Pa, diamond Ge, O₂ molecules and F₂ molecules.", "No moments survive from a start with parallel spins.", "The band gap is direct, at a point near k = (0, 0.1, 0). Here k is in the reciprocal axes of the conventional cell."]}, "run_times": {"relaxation_and_ground_state": ["The learned potential PET-MAD, first guess at the structure, which DFT may not use (14 atoms): 11 s on 4 vCPUs (Intel Xeon).", "r²SCAN single point, 3 runs (14 atoms): from 5 s (32 k-points) to 18 s (192 k-points) on 4 vCPUs, summing to 36 s.", "r²SCAN relaxation (14 atoms, 48 k-points, 8 steps): 28 s on 16 vCPUs (Intel Xeon).", "r²SCAN single point with band energies (14 atoms, 48 k-points, bands at 107 k-points): 10 s on 16 vCPUs (Intel Xeon).", "r²SCAN single point with band energies, 2 runs (14 atoms, 48 k-points): 5 s (bands at 9 k-points) and 6 s (bands at 15 k-points) on 4 vCPUs (AMD EPYC).", "r²SCAN+SOC single point with band energies, 2 runs (14 atoms, 32 k-points): 6 s (bands at 13 k-points) and 20 s (with a search for the band edges over many further k-points) on 16 vCPUs (Intel Xeon).", "Together these used 21 vCPU-minutes."]}}